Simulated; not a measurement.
{"material": "amorphous B₄₄N₄₁H₈C₇ at 2.928 g/cm³", "nominal_atomic_percent": {"B": 44.0, "C": 7.0, "H": 8.0, "N": 41.0}, "how_its_cells_were_made": "Learned potentials (NEPs) cooled 6 melts of about 106 atoms (starting temperature 4000 K) at 35 to 560 K/ps, at the stated density. Of several coolings of each, the amorphous one of lowest energy was annealed by the learned potential PET-MAD. The amorphous ones were 6 from NEP89. VASP, in r²SCAN+rVV10 without spin, then relaxed each glass's atoms at 0 K. Springs hindered gas molecules from forming while it was hot. The density is an input. So fast a quench leaves far more dangling bonds than a real film has, and the composition may really crystallise or unmix.", "cell": "Number 5 of 6. One cell's values scatter about the glass's.", "atoms_in_the_cell": {"B": 46, "C": 7, "H": 8, "N": 42}, "structure": {"method": "A learned potential's quench, last relaxed in r²SCAN+rVV10 by our DFT code.", "cubic_cell_side_angstrom": 8.741, "positions_angstrom": {"B": [[0.31, 2.32, 2.07], [5.25, 4.38, 4.35], [5.72, 1.72, 7.53], [8.45, 7.45, 5.56], [5.62, 6.68, 5.39], [8.66, 0.56, 3.81], [5.0, 6.16, 7.87], [3.59, 0.36, 7.63], [0.31, 8.54, 1.29], [5.51, 7.94, 1.92], [8.61, 1.74, 8.43], [3.98, 8.37, 4.84], [0.94, 4.65, 2.72], [1.12, 4.06, 0.22], [0.1, 6.58, 3.08], [7.5, 3.37, 8.22], [3.52, 5.44, 6.18], [0.74, 3.43, 6.75], [6.98, 0.04, 1.35], [1.17, 5.42, 5.17], [0.55, 2.93, 4.48], [2.27, 1.51, 3.27], [3.4, 6.15, 4.16], [4.5, 2.04, 4.41], [2.01, 0.98, 0.64], [7.41, 4.06, 1.76], [5.99, 5.62, 0.98], [3.0, 7.85, 2.07], [7.03, 3.16, 5.89], [2.67, 3.3, 1.42], [6.29, 0.6, 5.14], [2.77, 7.69, 5.83], [6.68, 1.73, 1.29], [4.15, 1.26, 1.75], [6.88, 8.35, 3.06], [8.55, 8.18, 7.75], [0.11, 5.72, 7.43], [2.75, 7.25, 8.44], [3.32, 2.62, 7.95], [1.26, 6.46, 0.99], [2.84, 3.73, 4.27], [6.95, 2.51, 3.66], [7.66, 5.05, 4.13], [3.85, 5.72, 1.63], [3.14, 4.98, 7.83], [5.75, 6.77, 3.39]], "C": [[7.25, 5.37, 7.33], [3.71, 6.07, 0.05], [2.87, 6.44, 2.71], [8.44, 8.11, 2.71], [4.98, 3.51, 1.67], [0.55, 1.03, 6.09], [1.93, 7.99, 0.91]], "H": [[7.03, 5.91, 6.44], [2.44, 0.28, 3.44], [4.99, 3.7, 7.29], [7.73, 7.05, 0.44], [5.47, 8.3, 7.59], [6.69, 7.88, 6.66], [7.45, 1.3, 6.63], [7.79, 4.22, 0.54]], "N": [[6.23, 5.53, 4.3], [5.35, 6.46, 1.95], [2.44, 6.32, 5.35], [0.52, 1.29, 0.96], [5.57, 3.02, 4.15], [6.35, 5.97, 8.38], [7.92, 8.05, 0.34], [6.99, 2.06, 8.58], [2.74, 1.36, 8.14], [1.19, 3.6, 1.69], [0.36, 0.07, 5.17], [0.77, 1.82, 3.41], [4.83, 0.75, 4.82], [3.14, 2.38, 4.13], [2.84, 7.92, 7.2], [7.1, 0.93, 3.9], [4.26, 8.61, 1.93], [5.0, 0.43, 7.74], [3.86, 4.7, 4.67], [0.27, 3.15, 8.1], [4.82, 6.13, 6.49], [0.77, 5.55, 0.06], [8.16, 5.06, 2.69], [8.7, 6.24, 4.59], [0.78, 4.77, 6.43], [6.01, 4.3, 1.48], [4.64, 2.77, 7.48], [6.69, 7.84, 5.65], [1.47, 6.04, 2.4], [0.11, 7.13, 6.94], [5.21, 2.16, 1.62], [7.81, 3.45, 4.61], [4.59, 7.12, 4.31], [6.63, 1.71, 6.22], [3.82, 4.13, 1.88], [6.91, 4.01, 7.05], [0.88, 2.32, 5.82], [2.61, 3.77, 8.5], [0.15, 0.76, 7.35], [1.43, 4.2, 4.13], [2.78, 1.78, 1.76], [7.55, 2.66, 2.2]]}}, "density": {"method": "It's an input.", "g_per_cm3": 2.93}, "pressure": {"method": "The static pressure at that density, in r²SCAN+rVV10 by our DFT code.", "known_error": "It was within 1.5 GPa of VASP's in 19 films. It depends on the quench, and isn't a prediction of a deposited film's stress.", "caution": "Some of these results are doubtful; see the notes after them.", "gpa": 11.8, "notes_on_the_results": {"caution": ["At this density the quenched network is strongly compressed, so the values below aren't those of a film that is free of stress."]}}, "thermal_conductivity": {"method": "Calculated by the harmonic theory of Allen and Feldman, in r²SCAN+rVV10 without spin, by our plane-wave PAW DFT code. That relaxed the cell's atoms again at its volume, to 0.003 eV/Å, and found its force constants by perturbation theory, at 500 eV and the k-point (¼, ¼, ¼). They were interpolated to 4×4×4 wavevectors, with the long-ranged forces of the Born charges. A mode's diffusivity sums its couplings to the others by the heat flux, and we gave that sum's delta function a Gaussian's standard deviation of 2.6 meV, which is four spacings of the lower half of the modes. The modes have Bose–Einstein statistics, and the structure is frozen at every temperature. Anharmonicity, the long free paths of sound waves, any electrons' heat and a film's interfaces are left out.", "known_error": "It failed its check, and can read far too low. For 17 films of silicon nitride, silicon and carbon at room temperature, it gave a median 0.7 of the measured value, and 0.4 to 1.0 for eight in ten. It told them apart no better than one constant does. Hydrogenated silicon came out at a third of the measured value, and a bulk diamond-like carbon at under a tenth. Three carbon films read 0.8 to 1.5 at room temperature, and 0.4 to 0.9 at 100 K.", "cautions": ["Some of these results are doubtful; see the notes after them."], "at_300_k_w_per_m_k": 2.06, "along_x_y_and_z_at_300_k_w_per_m_k": [1.92, 2.35, 1.91], "by_temperature_w_per_m_k": {"100 K": 0.474, "150 K": 0.891, "200 K": 1.32, "250 K": 1.72, "300 K": 2.06, "400 K": 2.58, "500 K": 2.93, "600 K": 3.17}, "notes_on_the_results": {"cautions": ["In this cell, halving or doubling the Gaussian changes the value at 300 K by 12%.", "In this cell, halving or doubling the Gaussian changes the value at 100 K by 39%."]}}, "dielectric_response": {"method": "Perturbation theory in r²SCAN+rVV10 by our DFT code, on a shifted 2×2×2 mesh, with the ions' part from the harmonic modes at Γ. One soft mode can dominate that part in a cell.", "known_error": "These weren't checked against measurements, and defect levels in a quenched cell's gap can inflate them. In 16 cells the electronic constant was a median 7% above that of a method in VASP, and the static one 11%.", "electronic_dielectric_constant": 5.17, "static_dielectric_constant": 8.34, "mean_born_charges_e": {"B": 1.92, "C": -0.33, "H": 0.09, "N": -2.07}}, "run_times": ["r²SCAN+rVV10 relaxation, perturbation theory with a field and Allen–Feldman sums in our DFT code (103 atoms): 348 s on 16 vCPUs (AMD EPYC)."]}